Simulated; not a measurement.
{"formula": "CaPd2P2", "space_group": "P4/mmm", "property": "relaxed structure and formation energy", "method": {"name": "r²SCAN", "program": "dft", "known_error": "On compounds other than oxides and halides in our tests, it missed measured formation enthalpies by 0.06 eV per atom and volumes by 1.6% on average. Its competing phases and elements may have used any of our builds. Put on one zero, their energies agreed within 0.13 meV per atom in nine of ten, but about one magnetic run in fifty ended in another state."}, "notes": ["A learned potential took the relaxation's first steps, and DFT finished it. No distortion of lower symmetry was looked for, except any that an order of spins or orbitals brings, so the crystal may be unstable against one.", "The hull is built from a list of measured and predicted phases of these elements, in the same method. Most of those were relaxed by a learned potential and then loosely by DFT, which in a few left the potential's cell as it was.", "In our tests the cohesive energies of 22 transition metals missed by 0.4 eV per atom on average, and a compound carries its elements' errors in proportion.", "The states at the Fermi level are averaged over about 0.1 eV.", "The formation energy is relative to fcc Ca, fcc Pd (ferromagnetic in r²SCAN, unlike the real metal; the moments lower that metal by about 10 meV per Pd atom) and black P (measured enthalpies usually start from red P or else from white P, which lies higher)."], "values": {"formation_energy_eV_per_atom": -0.887, "energy_above_hull_meV_per_atom": 39, "cohesive_energy_eV_per_atom": 4.3, "band_gap_eV": 0.0, "states_at_fermi_level_per_eV_per_atom": 0.32, "unenhanced_sommerfeld_coefficient_mJ_per_K2_per_mol_of_atoms": 0.75, "density_g_per_cm3": 6.2, "volume_Å3_per_atom": 16.87, "magnetic_order": "none", "dimensions_of_bonding": 3, "is_polar": false, "nearest_neighbours_Å": {"P–P": 2.2, "Pd–P": 2.49, "Ca–P": 3.1}, "neighbours": {"Ca": "8 P at 3.10 Å", "Pd": "4 P at 2.49 Å and 4 Pd at 2.90 Å", "P": "1 P at 2.20 Å, 4 Pd at 2.49 Å and 4 Ca at 3.10 Å"}, "shortest_distances_of_other_pairs_Å": {"Ca–Pd": 3.24}, "lowest_mixture_of_other_formulas": [{"formula": "Ca2Pd4P3", "space_group": "I-4m2", "share_of_atoms": 0.45, "formation_energy_eV_per_atom": -0.978, "structure_is_by_analogy": true}, {"formula": "Ca2Pd3P3", "space_group": "Immm", "share_of_atoms": 0.4, "formation_energy_eV_per_atom": -1.02, "structure_is_by_analogy": true}, {"formula": "PdP2", "space_group": "C2/c", "share_of_atoms": 0.15, "formation_energy_eV_per_atom": -0.497, "structure_is_from": "the Materials Project"}], "energy_above_that_mixture_meV_per_atom": 36}, "measured": ["Measured on CaPd2P2 (I4/mmm): Sommerfeld coefficient 1.24 mJ/(K² mol of atoms) (by low-temperature heat capacity, on a single crystal).", "Measured on CaPd2P2 (ThCr2Si2 type, I4/mmm): band gap 0 eV (a metal, no gap)."], "structure": {"cell": {"a": 4.103, "c": 5.009}, "sites": [["Ca", "1a", 0, 0, 0], ["Pd", "2e", 0, 0.5, 0.5], ["P", "2h", 0.5, 0.5, 0.2198]], "relaxed_in": "r²SCAN", "before_relaxation": {"source": "a calculated one from the Alexandria database", "space_group": "P4/mmm", "cell": {"a": 4.144, "c": 5.02}, "sites": [["Ca", "1a", 0, 0, 0], ["Pd", "2e", 0, 0.5, 0.5], ["P", "2h", 0.5, 0.5, 0.2213]]}}, "notes_on_the_results": {"notes": ["Through its 8 P, Ca shares faces with 4 Ca, edges with 4 Ca and 8 Pd, and corners with 16 Pd. Through its 4 P, Pd shares edges with 4 Ca and 6 Pd, and corners with 8 Ca.", "The crystal lies 39 meV per atom above another structure of this formula, one from the Materials Project in space group I4/mmm. That structure has a formation energy of −0.926 eV per atom and 16.7 Å³ per atom, and is listed with 5 atoms in its primitive cell. On its own mesh of k-points, that structure's gap is zero in r²SCAN. The Materials Project or the COD lists a sample in that space group.", "The relaxed crystal is itself among the listed phases, one built by analogy with a form of BaPd₂P₂.", "No lower state came from starting with parallel spins."]}, "run_times": {"relaxation_and_ground_state": ["The learned potential PET-MAD, first guess at the structure, which DFT may not use (5 atoms): 9 s on 4 vCPUs (Intel Xeon).", "r²SCAN single point, 5 runs (5 atoms): from 5 s (360 k-points, light settings) to 29 s (1,000 k-points) on 4 vCPUs, summing to 73 s.", "r²SCAN relaxation (5 atoms, 490 k-points, 5 steps): 11 s on 4 vCPUs (AMD EPYC).", "r²SCAN single point with band energies (5 atoms, 490 k-points, bands at 238 k-points): 10 s on 4 vCPUs (AMD EPYC).", "Together these used 6.9 vCPU-minutes."]}}